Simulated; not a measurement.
{"formula": "Sc3ZrCo", "space_group": "C2/m", "property": "magnetic ordering temperature, exchange couplings and magnons", "method": {"name": "r²SCAN linear response, with a classical Monte Carlo", "program": "The DFT code and UppASD 6.0.2"}, "notes": ["The spins are turned slightly, with all the electrons free to relax, and the energy is mapped on E = −Σ J e·e over pairs of unit vectors, so a positive J favours parallel spins.", "The response is on a k-mesh of 448 points, with 112 empty bands and a smearing of 0.1 eV.", "The model leaves out anisotropy, which can hold a collinear order against a small gain.", "The Curie–Weiss temperature is much rougher than an ordering temperature, and can have the wrong sign where couplings compete.", "A coupling's neighbours are the number of such pairs that an atom of its first site has, on average.", "An element's sites are numbered as they come in the structure.", "The remaining notes are on the crystal's structure and ground state.", "r²SCAN puts the magnetic metals Cr, Fe and Co too low in energy beside many of their compounds, so one that has been made can seem unstable, most of all where that element is among its competing phases."], "caution": "Some of these results are doubtful; see the notes after them.", "values": {"curie_temperature_K": null, "mean_field_temperature_K": null, "curie_weiss_temperature_K": 6.9, "model_keeps_the_order": false, "magnon_bandwidth_meV": null, "mean_spins_with_what_they_induce_μB": {"Sc1": 0.11, "Sc2": 0.09, "Zr": 0.14, "Co": 0.08}, "chief_couplings": [{"pair": "Zr–Co", "distance_Å": 2.33, "neighbours": 1, "J_meV": 0.02}, {"pair": "Zr–Co", "distance_Å": 2.77, "neighbours": 1, "J_meV": -0.18}, {"pair": "Sc1–Co", "distance_Å": 2.38, "neighbours": 1, "J_meV": -0.34}, {"pair": "Sc1–Co", "distance_Å": 2.86, "neighbours": 1, "J_meV": -0.11}, {"pair": "Sc1–Co", "distance_Å": 5.25, "neighbours": 1, "J_meV": 0.33}, {"pair": "Sc2–Co", "distance_Å": 2.45, "neighbours": 1, "J_meV": -0.3}, {"pair": "Sc1–Zr", "distance_Å": 2.98, "neighbours": 1, "J_meV": 0.89}, {"pair": "Sc2–Zr", "distance_Å": 3.27, "neighbours": 1, "J_meV": 0.63}, {"pair": "Sc2–Zr", "distance_Å": 3.37, "neighbours": 1, "J_meV": -0.18}, {"pair": "Sc1–Sc2", "distance_Å": 3.3, "neighbours": 2, "J_meV": 0.44}, {"pair": "Sc1–Sc2", "distance_Å": 3.3, "neighbours": 2, "J_meV": 0.03}]}, "structure": {"cell": {"a": 10.503, "b": 7.954, "c": 7.385, "beta": 134.66}, "sites": [["Sc", "4i", 0.0472, 0, 0.3372], ["Sc", "8j", 0.2462, 0.3007, 0.7887], ["Zr", "4i", 0.4462, 0, 0.7377], ["Co", "4i", 0.2564, 0, 0.8705]], "relaxed_in": "r²SCAN", "starting_structure": "a calculated one from the Alexandria database"}, "ground_state": {"method": "r²SCAN", "program": "dft", "energy_above_hull_meV_per_atom": 103, "magnetic_order": "ferromagnetic", "kind_of_order_is_decided_in_this_method": false}, "notes_on_the_results": {"notes": ["No d or f shell in it has a moment of over 0.25 μB, so the model takes the atoms with the largest moments for its spins. Such moments needn't act as rigid spins, so its temperatures may be far off.", "In this calculation it is a metal.", "All of one atom's couplings add up to: Sc1 +2.72, Sc2 +1.59, Zr +1.92, Co +1.04 meV. The model fades them out between 7 and 14 Å, and each sum is of the faded ones, though the chief couplings are given whole. Couplings that aren't listed change these sums markedly.", "Cooled in UppASD, the model ends in a spiral with a period of about 2.7 Å, 0.43 meV per spin below this order. That gain is 32.6% of the cooled state's energy. In that state the Sc1–Co pairs at 2.38 Å that are parallel in this order have a mean cosine of −0.96, and the Sc2–Co pairs at 2.45 Å that are parallel in this order have a mean cosine of −0.73.", "In a classical Monte Carlo (UppASD) the cooled state orders at 7.6 K, against 12 K in mean field. Since that state isn't the collinear order that was calculated, neither of its temperatures is given as a value. Couplings from small turns may not hold so far from the calculated order, so they suggest only that turning some spins would lower it. Moments this small change their size as they turn, which the model leaves out, so the temperatures may be wrong by a factor of two or more.", "The remaining notes are on the crystal's structure and ground state.", "The magnetic order is undecided, since the lowest states are too close to rank with confidence. DFT often gives a metal weak moments that the real one lacks, so this one's may not be real."]}, "run_times": {"this_property": ["r²SCAN single point (10 atoms, 4×4×4 k-mesh, spin-polarised, light settings): 34 s on 4 vCPUs (Intel Xeon).", "r²SCAN single point with exchange couplings (10 atoms, 448 k-points, spin-polarised): 4.8 h on 16 vCPUs (Intel Xeon).", "UppASD, classical Heisenberg Monte Carlo temperature scan with the model's ground state (10 spins and 2,622 couplings per cell, supercells of some thousands of spins): 59 s on 16 vCPUs (AMD EPYC).", "Together these used 77 vCPU-hours."]}}